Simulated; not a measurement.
{"formula": "Fe7Rh", "space_group": "Im-3m", "property": "relaxed structure and formation energy", "method": {"name": "r²SCAN", "program": "dft", "known_error": "On magnetic metals in our tests, it missed measured formation enthalpies by 0.08 eV per atom and volumes by 2% on average. Its competing phases and elements may have used one too. Put on one zero, their energies agreed within 0.13 meV per atom in nine of ten, but about one magnetic run in fifty ended in another state."}, "notes": ["A learned potential took the relaxation's first steps, and DFT finished it. No distortion of lower symmetry was looked for, except any that an order of spins or orbitals brings, so the crystal may be unstable against one.", "The hull is built from a list of measured and predicted phases of these elements, in the same method. Most of those were relaxed by a learned potential and then loosely by DFT, which in a few left the potential's cell as it was.", "In our tests the cohesive energies of 22 transition metals missed by 0.4 eV per atom on average, and a compound carries its elements' errors in proportion.", "The states at the Fermi level are averaged over about 0.1 eV.", "A label such as Fe1 counts that element's sites, in the structure's order.", "The formation energy is relative to ferromagnetic bcc Fe and fcc Rh.", "Our list of phases has no other structure of this formula, so none was compared.", "r²SCAN puts the magnetic metals Cr, Fe and Co too low in energy beside many of their compounds, so one that has been made can seem unstable, most of all where that element is among its competing phases. In our tests, the formation energies of CoSb, Co₂P, Zr₂Co, HfCo₂, FeGe, FeSi and Cr₃Si lay about 0.1 to 0.2 eV per atom above measured ones, but those of Pt's alloys with Cr or Fe (CrPt₃, FePt, FePt₃ and Fe₃Pt) lay about as far below.", "The calculation leaves out spin–orbit coupling, which is strong on Rh, and can change or remove the moments, and with them the order and any gap.", "r²SCAN can give a metal moments that are too large, or that the real one lacks, and can choose the wrong order."], "values": {"formation_energy_eV_per_atom": -0.075, "energy_above_hull_meV_per_atom": 7, "cohesive_energy_eV_per_atom": 4.84, "band_gap_eV": 0.0, "states_at_fermi_level_per_eV_per_atom": 0.75, "unenhanced_sommerfeld_coefficient_mJ_per_K2_per_mol_of_atoms": 1.77, "density_g_per_cm3": 8.43, "volume_Å3_per_atom": 12.15, "magnetic_order": "ferromagnetic", "kind_of_order_is_decided_in_this_method": true, "net_moment_μB_per_formula_unit": 20.06, "dimensions_of_bonding": 3, "is_polar": false, "nearest_neighbours_Å": {"Fe–Fe": 2.51, "Fe–Rh": 2.51}, "neighbours": {"Fe1": "12 Fe (8 at 2.51 and 4 at 2.90 Å) and 2 Rh at 2.90 Å", "Fe2": "12 Fe (6 at 2.51 and 6 at 2.90 Å) and 2 Rh at 2.51 Å", "Rh": "14 Fe (8 at 2.51 and 6 at 2.90 Å)"}, "lowest_mixture_of_other_formulas": [{"formula": "Fe3Rh", "space_group": "P4/mmm", "share_of_atoms": 0.5, "formation_energy_eV_per_atom": -0.165, "structure_is_from": "Alexandria"}, {"formula": "Fe", "share_of_atoms": 0.5}], "energy_above_that_mixture_meV_per_atom": 7}, "structure": {"cell": {"a": 5.794}, "sites": [["Fe", "6b", 0, 0.5, 0.5], ["Fe", "8c", 0.25, 0.25, 0.25], ["Rh", "2a", 0, 0, 0]], "relaxed_in": "r²SCAN", "before_relaxation": {"source": "a calculated one, made by putting other elements into a structure from the Materials Project or the Crystallography Open Database and relaxing it with the learned potential PET-OMat", "space_group": "Im-3m", "cell": {"a": 5.789}, "sites": [["Fe", "6b", 0, 0.5, 0.5], ["Fe", "8c", 0.25, 0.25, 0.25], ["Rh", "2a", 0, 0, 0]]}}, "notes_on_the_results": {"notes": ["The relaxed crystal is itself among the listed phases, one built by analogy with a form of Fe₇Co."]}, "run_times": {"relaxation_and_ground_state": ["r²SCAN single point, 10 runs: from 3 s (8 atoms, 5×5×5 k-mesh, spin-polarised) to 40 s (16 atoms, 256 k-points, spin-polarised, light settings) on 4 vCPUs, summing to 2.5 min.", "r²SCAN single point, 2 runs (16 atoms, spin-polarised): 22 s (256 k-points, light settings) and 30 s (500 k-points) on 16 vCPUs (AMD EPYC).", "r²SCAN single point (8 atoms, 10×10×10 k-mesh, spin-polarised): 3 s on one H100 GPU.", "r²SCAN relaxation (8 atoms, 8×8×8 k-mesh, spin-polarised, 5 steps): 49 s on 4 vCPUs (AMD EPYC 7571).", "r²SCAN relaxation, 4 runs (spin-polarised): from 18 s (8 atoms, 384 k-points, 7 steps) to 48 s (16 atoms, 500 k-points, 4 steps) on 16 vCPUs (AMD EPYC), summing to 2.0 min.", "r²SCAN single point, 3 runs (8 atoms, 7×7×7 k-mesh, spin-polarised, light settings): 14 to 93 s each on 4 vCPUs (AMD EPYC), summing to 2.2 min.", "r²SCAN single point with band energies (8 atoms, 10×10×10 k-mesh, bands at 96 k-points, spin-polarised): 3 s on one H100 GPU.", "Together these used 68 vCPU-minutes and 6 s of an H100."]}}